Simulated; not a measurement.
{"formula": "Ca2ZrO4", "space_group": "Pbam", "property": "point defect", "of": {"defect": "interstitial O"}, "method": {"name": "r²SCAN supercell at one k-point, searched from several starting structures in PBEsol, relaxed in VASP, given its energies by single points in our DFT code, corrected for its size, and set against HSE06's band edges", "program": "VASP 6.6.1 for the supercells' structures, with our DFT code for their energies, our DFT code for the band edges and the permittivity, and pydefect 0.10.1 for the correction", "known_error": "This sort of defect wasn't checked systematically, but donors' levels deeper than 0.1 eV were 0.4 eV from measured ones on average, and anion vacancies' 0.6 eV; formation energies were 0.5 eV off for Schottky and Frenkel pairs, nearly all in halides, and a like calculation of neutral oxygen vacancies was 0.8 eV off. All those tests but the oxygen vacancies' had VASP's energies for the supercells, and not our DFT code's. The cells weren't relaxed again in our DFT code, which would usually change the energies only slightly. A capture's relaxation and emission peak are more sensitive to that."}, "notes": ["Charges from +2 to −2 were calculated, in a supercell of 84 atoms whose images lie 11.4 Å apart. There, at one mean-value k-point, away from Γ, VASP relaxed 20 defect structures with PBEsol, and then, with r²SCAN, the best at each charge that the defect held. A relaxation stops, often at its first step in the second functional, once it is predicted to gain under 4 meV more in the first or 8 meV in the second, and that gain is counted. One that runs out of steps may have up to 50 meV left. The size correction (after Kumagai and Oba) uses a static permittivity of 13 to 25 by axis.", "The remaining notes are on the crystal's structure and ground state.", "The gap in r²SCAN is typically 20 to 30% too narrow, by our tests."], "caution": "Some of these results are doubtful; see the notes after them.", "structure": {"cell": {"a": 5.716, "b": 9.854, "c": 3.289}, "sites": [["Ca", "4g", 0.0667, 0.3197, 0], ["Zr", "2b", 0, 0, 0.5], ["O", "4g", 0.2293, 0.0439, 0], ["O", "4h", 0.1389, 0.8055, 0.5]], "relaxed_in": "r²SCAN", "starting_structure": "a calculated one from the Open Quantum Materials Database"}, "values": {"host_band_gap_eV": 5.46, "stable_charges": [1, 0, -2], "further_charges_may_be_stable": true, "transition_levels": [{"charges": "+1/0", "above_valence_band_eV": 1.07, "below_conduction_band_eV": 4.39}, {"charges": "0/-2", "above_valence_band_eV": 2.25, "below_conduction_band_eV": 3.22}], "formation_energy_with_fermi_level_at_valence_band_top_eV": {"+1": 0.89, "0": 1.96, "-1": 4.23, "-2": 6.46}, "formation_energy_with_fermi_level_in_mid_gap_eV": 0.99, "growth_for_these_energies": {"favours_the_defect": "most", "chemical_potentials_from_elements_at_0_K_eV": {"O": -1.1}, "in_equilibrium_with": ["O₂ gas at 1000 K and 1 bar"]}, "opposite_growth": {"chemical_potentials_from_elements_at_0_K_eV": {"O": -5.73}, "in_equilibrium_with": ["solid CaO from the Materials Project", "solid Zr₃O from the Materials Project"], "adds_to_formation_energy_eV": 4.63}, "unpaired_electrons": {"+1": 1, "0": 0, "-2": 0}}, "ground_state": {"method": "r²SCAN", "program": "our DFT code", "energy_above_hull_meV_per_atom": 0, "magnetic_order": "none"}, "notes_on_the_results": {"notes": ["Aligned by the mean electrostatic potential, HSE06's valence-band top lies 0.74 eV below r²SCAN's, and its conduction-band bottom 0.37 eV above r²SCAN's, whose gap is 4.36 eV with the supercell's settings. Unless it is said below, a deep level stays put while those edges move, so its depth changes by that edge's shift.", "The formation energies and levels are from single points in our DFT code with r²SCAN, at the same k-point, on the structures that VASP relaxed: the perfect cell's and the defect's at charges of +2, +1, 0, −1 and −2. The elements' energies are our DFT code's too, as the chemical potentials are. The structures, the spins, the orbitals that decide which states count and the relaxation that follows a capture are VASP's. So are r²SCAN's own gap and band edges above, and the energy by which the perfect crystal traps a carrier, which therefore compares only roughly with the energies here.", "The level (0/−2) takes more than one electron at once, but there the charge −1 lies 0.02 eV higher, so near that a negative U isn't shown. It isn't clear whether one of its orbitals shifts with a band edge from r²SCAN to HSE06, which leaves its level (+2/+1) unsettled.", "At a charge of −2, it has 1 Zr at 2.11 Å, 4 Ca at 2.34 Å and 2 O at 2.46 Å. At a charge of 0, it has 1 O at 1.51 Å. At a charge of +1, with one unpaired electron and 69% of the atoms' spin on two O, it has 1 O at 1.39 Å, and one O atom has moved 0.8 Å away from it. At a charge of +2, it has 1 O at 1.43 Å, and one O atom has moved 0.8 Å away from it.", "From its element at 0 K, whatever else that would form, it costs 1.10 eV less.", "No figures are given for its capture of an electron at a charge of 0, since its two charges' structures may be different orientations of the defect.", "At a charge of +2, but for the move of the valence-band top to HSE06's, holes are bound hardly more deeply than in the perfect crystal, if at all, and may lie on the host. So that charge isn't counted. Whether a charge more positive than +1 is stable isn't known, since that turns on an energy that this method can't give.", "These numbers aren't settled, and are only for information. With the Fermi level at the valence-band top, the formation energy came out at 0.71 eV at a charge of +2. Counted from the valence-band top, the runs put the level (+2/+1) at 0.18 eV.", "O₂ is taken as no richer than at 1000 K and 1 bar, and all else is at 0 K. With the Fermi level less than 2.24 eV below the conduction-band bottom its energy is below zero, so it would form until it had pushed the Fermi level back.", "Each charge's spin was chosen at a k-point that splits degenerate levels, and in PBEsol unless another came close there, so a higher one may be the true one. Only its likeliest places were calculated, so a lower one may have been missed. Only the nearest neighbours are listed, so longer bonds may be left out. HSE06 often makes so wide a gap too narrow, by a few tenths of an eV or, in the widest, by over 2 eV, so levels may lie further from one edge or both than is given, and one just inside the true gap may be missed. The edges' error also passes into the formation energies of charged states, and of those with a shallow or localised carrier.", "The remaining notes are on the crystal's structure and ground state.", "Learned potentials relaxed some other structures of this formula and put them higher, and DFT didn't calculate them, so one may still be lower."]}, "run_times": {"this_property": ["Our DFT code, r²SCAN single point, 7 runs: from 11 s (84 atoms, 1 k-point) to 61 s (85 atoms, 1 k-point, spin-polarised, charged cell) on 4 vCPUs (Intel Xeon), summing to 4.0 min.", "Our DFT code, HSE06 single point with band energies (14 atoms, 30 k-points, bands at 1 k-point): 30 s on 16 vCPUs (AMD EPYC).", "Our DFT code, r²SCAN single point with band energies (14 atoms, 135 k-points, bands at 4 k-points): 13 s on 4 vCPUs (Intel Xeon 6975P-C).", "Our DFT code, r²SCAN DFPT Γ-point phonons, permittivity and Born charges with their ground state (14 atoms, 60 k-points, further k-points of its own for the field's response): 68 s on 4 vCPUs (Intel Xeon 6975P-C).", "pydefect, finite-size charge corrections, 21 runs: 2 to 3 s each on 4 vCPUs, summing to 50 s.", "Its runs, timed or not, include those on the perfect crystal, and any on an element, but not those behind its hull of competing phases."]}}